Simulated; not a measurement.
{"film": "amorphous In–Ga–Zn oxide (In:Ga:Zn = 1:3:2)", "defect": "an oxygen vacancy", "method": "Plane-wave PAW DFT in VASP 6.6.1, with the potentials In_d, Ga_d_GW, Zn, O and H, at 450 eV, in a periodic amorphous cell of about 72 metal atoms, made self-consistent at the one k-point (¼, ¼, ¼). Each run begins with a rough one in PBEsol, which in a charged cell gives a BRMIX warning, as it starts from neutral atoms. Every run is a single point at a structure that r²SCAN relaxed in our DFT code, in a cell that a learned potential had quenched. A defect's structure is a minimum from a search about one site. It needn't be the lowest there, nor its charge the stable one. The cell has one defect for about 100 O, and a uniform background cancels any charge. Its O are matched to the perfect film's by the least movement, which also names any vacant site, and a distance from the defect is from the nearest of that site and its H. r²SCAN and LAK are meta-GGAs, and HSE06 is a screened hybrid. A hyperfine coupling, as ESR or ENDOR sees it, is between the cell's one unpaired electron and a nucleus, with the atoms at rest, scalar relativity and no spin–orbit coupling. It has an isotropic (Fermi contact) part and a dipolar one, and its principal values include both. The core's polarisation is included for O, and left out for the metals. The nuclear g-factors are 5.586 for ¹H, −0.758 for ¹⁷O, 1.231 for ¹¹⁵In, 1.344 for ⁶⁹Ga and 0.350 for ⁶⁷Zn, from PySCF's table. An atom's spin is that within its own sphere, so the atoms' spins add up to less than one, and H's small sphere holds only about 37% of a neutral H atom's. The spread is the share of the atoms over which the spin lies, by the participation ratio of their spins' sizes. The pattern's standard deviation is that in field of all the ESR lines together, resolved splittings included, from the couplings of all the cell's In, Ga and H, taken as those isotopes, over all directions, at a g of 2 and in a much greater field. It isn't one line's width, and where one nucleus gives most of it, ESR may see separate lines. In, Ga and Zn count as bonded to O within 2.65, 2.35 and 2.5 Å, and to H within 2.45, 2.2 and 2.25, and H to O within 1.3.", "film's_making": "The film is modelled by 8 cubic, periodic and stoichiometric cells of 168 atoms, with no surface and no hydrogen of their own. A learned potential cooled each from a melt, at 10 K/ps from 1,900 to 700 K, at no pressure. r²SCAN relaxed the cells to zero pressure, though a cube keeps a shear stress of about 1 GPa, and aged them: it put a vacancy (neutral, and +2) or a proton at each O, or a hydride beside each metal atom, relaxed, undid that and relaxed again, and kept any form that was over 0.04 eV lower with no O–O or metal–metal bond. A wider search can still find lower ones. A sputtered or ALD film isn't made so, and its structure may differ.", "known_errors": "Such a form is almost never the stable one, and many sites have none. Of about 2,100, 99% lay over the mean of the two neighbouring charges in HSE06, and a neutral H atom by 1.7 to 3.2 eV. In eight small radicals in r²SCAN, each element's largest principal values were on average within 3% of those of PySCF with all electrons. In another, whose spin lies in a p orbital of O, r²SCAN's isotropic part there was 50% too large, and HSE06's 4%. At a Zn with spin in its d shell, the core's term that is left out can exceed the isotropic coupling. In six defects' cells in r²SCAN, four k-points moved the largest isotropic coupling by at most 3%, though in three the gap closed, so a larger cell, which wasn't tried, might not hold the electron so. LAK's and HSE06's values are at r²SCAN's structure, and would differ at their own. No second code has repeated a film.", "lab_check": "Against the largest principal values at ten nuclei, of interstitial Zn in ZnSe, H in CaF₂, muonium in MgO and the radicals ZnH, GaO and InO, HSE06's median miss was 5%, with eight within 30%, which passes our bars of 15% and three quarters. r²SCAN's was 5%, and LAK's 6%. But the only Ga and In among them, in GaO and InO, were 46 and 68% too small in HSE06, 30 and 44% in r²SCAN, and 10 and 12% in LAK. We found no measured coupling of a vacancy, or in a film.", "series": "Hyperfine couplings: oxygen vacancies in amorphous In–Ga–Zn oxide (In:Ga:Zn = 1:3:2)", "cell": {"name": "cell 8, site 146", "atoms_with_no_defect": "In12 Ga36 Zn24 O96", "side_Å": 12.84, "film's_density_g/cm³": 5.48}, "charge": "+1", "metals_about_the_vacant_site_in_the_perfect_film": "In2GaZn", "atoms_within_4_Å_of_the_defect_or_described_below,_by_their_numbers_in_this_cell,_xyz_in_Å": "the vacant site: 0.00 0.00 0.00; In 11: -1.99 0.26 0.50; Zn 48: -0.69 -1.52 -1.42; In 9: 1.74 -0.34 1.58; O 109: 0.34 1.67 -1.99; O 131: -1.30 -0.50 2.32; O 81: 2.72 0.58 0.00; O 110: -1.49 2.42 0.26; O 111: 1.64 -2.34 0.84; Ga 15: 0.07 2.93 -0.67; O 130: 1.25 1.44 2.43; Zn 54: 2.68 -0.31 -1.58; O 102: -0.85 -0.57 -3.02; O 89: -2.67 -1.63 -0.84; Ga 38: -1.36 1.20 -2.77; O 86: -2.80 0.89 -1.63; O 156: -0.05 -3.32 -1.34; Ga 27: 0.34 -3.61 0.46; O 136: 1.93 -1.52 -2.84; Zn 61: -0.51 -2.30 2.95; O 87: -1.23 -3.36 1.35; Ga 17: -2.33 -0.23 3.83", "electrons": "one more than O²⁻, OH⁻, H⁻ and H₂ need", "spin's_spread": {"r²SCAN": 0.064, "LAK": 0.063, "HSE06": 0.053}, "atom_with_the_most_spin_in_its_sphere": {"r²SCAN": "In 11", "LAK": "In 11", "HSE06": "In 11"}, "nuclei,_which_are_any_H_and_the_atoms_with_the_most_spin_or_contact_density": [{"nucleus": "¹¹⁵In of atom 11", "neighbours": "O at 2.06, 2.09, 2.22, 2.36 and 2.42 Å; nearest metal Zn at 2.93 Å", "from_the_defect_Å": 2.07, "in_the_perfect_film": "O at 2.08, 2.08, 2.20, 2.20, 2.22 and 2.42 Å; nearest metal Ga at 3.05 Å", "spin_in_s,_p_and_d": {"r²SCAN": "0.079 0.046 0.008", "LAK": "0.082 0.050 0.006", "HSE06": "0.093 0.048 0.009"}, "isotropic_coupling_MHz": {"r²SCAN": 2425, "LAK": 2327, "HSE06": 2631}, "principal_values_MHz": {"r²SCAN": [2370, 2375, 2530], "LAK": [2267, 2271, 2442], "HSE06": [2572, 2575, 2747]}}, {"nucleus": "⁶⁷Zn of atom 48", "neighbours": "O at 1.87, 1.91 and 2.07 Å; nearest metal In at 2.93 Å", "from_the_defect_Å": 2.19, "in_the_perfect_film": "O at 1.94, 1.94, 1.99 and 2.15 Å; nearest metal Ga at 2.98 Å", "moved_from_there_Å": 0.8, "spin_in_s,_p_and_d": {"r²SCAN": "0.039 0.037 0.008", "LAK": "0.040 0.040 0.008", "HSE06": "0.040 0.038 0.007"}, "isotropic_coupling_MHz": {"r²SCAN": 178, "LAK": 175, "HSE06": 175}, "principal_values_MHz": {"r²SCAN": [170, 172, 193], "LAK": [165, 168, 192], "HSE06": [166, 168, 190]}}, {"nucleus": "¹⁷O of atom 89", "neighbours_(and_how_many_O_each_metal_has)": "Ga at 1.90 Å (4 O), Zn at 2.07 Å (3 O), In at 2.08 Å (6 O), In at 2.42 Å (5 O)", "from_the_defect_Å": 3.24, "in_the_perfect_film": "Ga at 1.87 Å (4 O), In at 2.05 Å (6 O), In at 2.20 Å (6 O)", "moved_from_there_Å": 0.16, "spin_in_s,_p_and_d": {"r²SCAN": "0.009 0.046 0.000", "LAK": "0.009 0.048 0.000", "HSE06": "0.010 0.047 0.000"}, "isotropic_coupling_MHz": {"r²SCAN": -86, "LAK": -86, "HSE06": -90}, "principal_values_MHz": {"r²SCAN": [-76, -77, -104], "LAK": [-77, -78, -104], "HSE06": [-80, -80, -109]}}, {"nucleus": "¹⁷O of atom 131", "neighbours_(and_how_many_O_each_metal_has)": "Ga at 1.85 Å (4 O), Zn at 2.07 Å (5 O), In at 2.09 Å (5 O)", "from_the_defect_Å": 2.71, "in_the_perfect_film": "Ga at 1.82 Å (4 O), Zn at 2.03 Å (5 O), In at 2.08 Å (6 O)", "moved_from_there_Å": 0.2, "spin_in_s,_p_and_d": {"r²SCAN": "0.009 0.044 0.000", "LAK": "0.009 0.047 0.000", "HSE06": "0.010 0.043 0.000"}, "isotropic_coupling_MHz": {"r²SCAN": -84, "LAK": -85, "HSE06": -89}, "principal_values_MHz": {"r²SCAN": [-76, -76, -101], "LAK": [-76, -77, -101], "HSE06": [-80, -81, -107]}}, {"nucleus": "¹¹⁵In of atom 9", "neighbours": "O at 2.04, 2.07, 2.09 and 2.14 Å; nearest metal Zn at 3.29 Å", "from_the_defect_Å": 2.37, "in_the_perfect_film": "O at 2.04, 2.12, 2.12, 2.14 and 2.24 Å; nearest metal Ga at 3.19 Å", "moved_from_there_Å": 0.15, "spin_in_s,_p_and_d": {"r²SCAN": "0.005 0.004 0.002", "LAK": "0.004 0.003 0.003", "HSE06": "0.005 0.004 0.003"}, "isotropic_coupling_MHz": {"r²SCAN": 159, "LAK": 109, "HSE06": 143}, "principal_values_MHz": {"r²SCAN": [152, 154, 171], "LAK": [102, 104, 121], "HSE06": [136, 137, 157]}}, {"nucleus": "⁶⁹Ga of atom 17", "neighbours": "O at 1.83, 1.85, 1.86 and 1.90 Å; nearest metal Zn at 2.90 Å", "from_the_defect_Å": 4.49, "in_the_perfect_film": "O at 1.82, 1.83, 1.86 and 1.90 Å; nearest metal Zn at 2.90 Å", "moved_from_there_Å": 0.08, "spin_in_s,_p_and_d": {"r²SCAN": "0.005 0.004 0.001", "LAK": "0.005 0.004 0.001", "HSE06": "0.005 0.004 0.001"}, "isotropic_coupling_MHz": {"r²SCAN": 100, "LAK": 94, "HSE06": 90}, "principal_values_MHz": {"r²SCAN": [97, 97, 106], "LAK": [91, 91, 101], "HSE06": [87, 87, 97]}}], "ESR_pattern's_standard_deviation_mT": {"whole": {"r²SCAN": 250.1, "LAK": 239.6, "HSE06": 270.9}, "without_the_nucleus_that_adds_most": {"r²SCAN": 24.3, "LAK": 18.2, "HSE06": 21.2}}, "run_times": ["r²SCAN single point with spin, and hyperfine couplings, in VASP (167 atoms): 1,853 s on 16 vCPUs (Intel Xeon).", "LAK single point with spin, and hyperfine couplings, in VASP (167 atoms): 2,003 s on 16 vCPUs (Intel Xeon).", "HSE06 single point with spin, and hyperfine couplings, in VASP (167 atoms): 3,081 s on 32 vCPUs (Intel Xeon)."]}